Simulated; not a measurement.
{"formula": "PdCuP", "space_group": "F-43m", "property": "relaxed structure and formation energy", "method": {"name": "r²SCAN", "program": "dft", "known_error": "On compounds other than oxides and halides in our tests, it missed measured formation enthalpies by 0.06 eV per atom and volumes by 1.6% on average. Its competing phases and elements may have used any of our builds. Put on one zero, their energies agreed within 0.13 meV per atom in nine of ten, but about one magnetic run in fifty ended in another state."}, "notes": ["A learned potential took the relaxation's first steps, and DFT finished it. No distortion of lower symmetry was looked for, except any that an order of spins or orbitals brings, so the crystal may be unstable against one.", "The hull is built from a list of measured and predicted phases of these elements, in the same method. Most of those were relaxed by a learned potential and then loosely by DFT, which in a few left the potential's cell as it was.", "In our tests the cohesive energies of 22 transition metals missed by 0.4 eV per atom on average, and a compound carries its elements' errors in proportion.", "The states at the Fermi level are averaged over about 0.1 eV.", "The formation energy is relative to fcc Pd (ferromagnetic in r²SCAN, unlike the real metal; the moments lower that metal by about 10 meV per Pd atom), fcc Cu and black P (measured enthalpies usually start from red P or else from white P, which lies higher).", "Our list of phases has no other structure of this formula, so none was compared."], "structure": {"cell": {"a": 5.583}, "sites": [["Pd", "4a", 0, 0, 0], ["Cu", "4b", 0.5, 0.5, 0.5], ["P", "4c", 0.25, 0.25, 0.25]], "relaxed_in": "r²SCAN", "before_relaxation": {"source": "a calculated one from the Alexandria database", "space_group": "F-43m", "cell": {"a": 5.629}, "sites": [["Pd", "4a", 0, 0, 0], ["Cu", "4b", 0.5, 0.5, 0.5], ["P", "4c", 0.25, 0.25, 0.25]]}}, "values": {"formation_energy_eV_per_atom": -0.234, "energy_above_hull_meV_per_atom": 101, "cohesive_energy_eV_per_atom": 4.03, "band_gap_eV": 0.0, "states_at_fermi_level_per_eV_per_atom": 0.48, "unenhanced_sommerfeld_coefficient_mJ_per_K2_per_mol_of_atoms": 1.13, "density_g_per_cm3": 7.67, "volume_Å3_per_atom": 14.5, "magnetic_order": "none", "dimensions_of_bonding": 3, "is_polar": false, "nearest_neighbours_Å": {"Cu–P": 2.42, "Pd–P": 2.42}, "neighbours": {"Pd": "4 P at 2.42 Å and 6 Cu at 2.79 Å [PdP₄ tetrahedron]", "Cu": "4 P at 2.42 Å and 6 Pd at 2.79 Å [CuP₄ tetrahedron]", "P": "4 Cu at 2.42 Å and 4 Pd at 2.42 Å [PCu₄Pd₄ cube]"}, "shortest_distances_of_other_pairs_Å": {"Pd–Pd": 3.95, "Cu–Cu": 3.95}, "lowest_mixture_of_other_formulas": [{"formula": "PdP2", "space_group": "C2/c", "share_of_atoms": 0.4, "formation_energy_eV_per_atom": -0.497, "structure_is_from": "the Materials Project"}, {"formula": "Cu", "share_of_atoms": 0.333}, {"formula": "Pd3P", "space_group": "Pnma", "share_of_atoms": 0.267, "formation_energy_eV_per_atom": -0.509, "structure_is_from": "the Materials Project"}], "energy_above_that_mixture_meV_per_atom": 101}, "notes_on_the_results": {"notes": ["Through its 4 P, Pd shares edges with 6 Cu, and corners with 12 Pd (Pd–P–Pd 109°) and 4 Cu. Through its 4 P, Cu shares edges with 6 Pd, and corners with 4 Pd and 12 Cu (Cu–P–Cu 109°).", "No lower state came from starting with parallel or opposed spins."]}, "run_times": {"relaxation_and_ground_state": ["The learned potential PET-MAD, first guess at the structure, which DFT may not use (3 atoms): 19 s on 4 vCPUs (AMD EPYC).", "r²SCAN single point, 8 runs: from 4 s (3 atoms, 9×9×9 k-mesh, light settings) to 13 s (6 atoms, 512 k-points, spin-polarised, light settings) on 4 vCPUs (Intel Xeon), summing to 54 s.", "r²SCAN relaxation, 2 runs (3 atoms, 4 steps): 7 s (1,024 k-points) and 11 s (17×17×17 k-mesh) on 4 vCPUs (Intel Xeon).", "r²SCAN single point with band energies (3 atoms, 1,024 k-points, bands at 177 k-points): 7 s on 4 vCPUs (Intel Xeon).", "Together these used 6.5 vCPU-minutes."]}}